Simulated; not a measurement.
{"formula": "Y2Ti2O7", "space_group": "Cmc2_1", "property": "Seebeck coefficient against doping and temperature", "of": {"carriers": "electrons"}, "method": {"name": "Boltzmann equation at a constant relaxation time, on r²SCAN's bands with spin–orbit coupling", "program": "The DFT code and BoltzTraP2 26.3.1", "known_error": "In our only tests with gaps over 1 eV in r²SCAN, on three oxides and TiCoSb, whose gaps reach 2.2 eV, it fell short of all 14 measured coefficients, typically by a third. Our checks add no k-points between the lines that a note describes, so a value can occasionally be off by several times what they show, above all where many bands cross near an edge, as in a supercell."}, "notes": ["Each mass is that of one parabolic band with as many electrons and the same conductivity or Seebeck coefficient.", "While one sign of carrier conducts, the coefficient depends on how the relaxation time changes with energy, and not on its length. The second set of values has scattering in proportion to the density of states, which in doped crystals missed measurements by more, nearly always falling short, and sometimes had the wrong sign.", "Doping only moves the Fermi level in the static crystal's bands, which is crude at 10²¹ per cm³. Phonon drag and polarons are left out, and whether the crystal can be so doped or so heated isn't calculated.", "The remaining notes are on the crystal's structure and ground state.", "In a wide-gap oxide of Ti, V, Nb, Ta, Mo or W, the gap in r²SCAN is typically 0 to 15% below the measured edge of absorption, by our tests."], "caution": "Some of these results are doubtful; see the notes after them.", "values": {"net_doping_per_cm3": [1e+18, 1e+19, 1e+20, 1e+21], "seebeck_coefficient_microvolt_per_K": {"300 K": [-727, -528, -330, -131], "600 K": [-769, -570, -371, -168], "900 K": [-789, -590, -392, -188]}, "seebeck_coefficient_with_scattering_by_density_of_states_microvolt_per_K": {"300 K": [-738, -540, -344, -156], "600 K": [-794, -596, -397, -195], "900 K": [-806, -607, -408, -202]}, "seebeck_coefficient_by_axis_microvolt_per_K": {"a": {"300 K": [-731, -532, -334, -134], "600 K": [-771, -573, -374, -170], "900 K": [-790, -591, -392, -188]}, "b": {"300 K": [-683, -485, -286, null], "600 K": [-711, -512, -313, -101], "900 K": [-737, -538, -339, -137]}, "c": {"300 K": [-664, -466, -266, -55], "600 K": [-712, -513, -314, -119], "900 K": [-818, -620, -424, -262]}}, "conductivity_over_relaxation_time_1e18_per_ohm_m_s": {"300 K": [0.0092, 0.092, 0.92, 8.9], "600 K": [0.0086, 0.086, 0.86, 8.4], "900 K": [0.0081, 0.081, 0.8, 7.8]}, "conductivity_over_relaxation_time_by_axis_1e18_per_ohm_m_s": {"a": {"300 K": [0.026, 0.26, 2.6, 25], "600 K": [0.025, 0.25, 2.5, 24], "900 K": [0.023, 0.23, 2.3, 23]}, "b": {"300 K": [0.0012, 0.012, 0.12, null], "600 K": [0.00075, 0.0075, 0.073, 0.57], "900 K": [0.00054, 0.0054, 0.053, 0.43]}, "c": {"300 K": [0.00076, 0.0076, 0.073, 0.47], "600 K": [0.00042, 0.0042, 0.041, 0.3], "900 K": [0.00036, 0.0036, 0.035, 0.31]}}, "fermi_level_above_the_conduction_band_bottom_eV": {"300 K": [-0.16, -0.1, -0.04, 0.04], "600 K": [-0.36, -0.25, -0.12, 0.02], "900 K": [-0.58, -0.4, -0.22, -0.02]}, "conductivity_mass_in_electron_masses": {"300 K": [3.1, 3.1, 3.1, 3.2], "600 K": [3.3, 3.3, 3.3, 3.4], "900 K": [3.5, 3.5, 3.5, 3.6]}, "seebeck_mass_in_electron_masses": {"300 K": [6.1, 6.1, 6.0, 5.0], "600 K": [4.2, 4.2, 4.2, 3.6], "900 K": [3.3, 3.3, 3.2, 2.9]}, "highest_power_factor_over_relaxation_time_1e10_W_per_m_K2_s": {"300 K": 17, "600 K": 24, "900 K": 28}, "doping_at_that_power_factor_per_cm3": {"300 K": 6e+20, "600 K": 8e+20, "900 K": 1e+21}, "seebeck_coefficient_at_that_power_factor_microvolt_per_K": {"300 K": -177, "600 K": -185, "900 K": -188}, "gap_of_these_bands_eV": 3.73}, "structure": {"cell": {"a": 3.704, "b": 25.003, "c": 5.611}, "sites": [["Y", "4a", 0, 0.0472, 0], ["Y", "4a", 0, 0.206, 0.4433], ["Ti", "4a", 0, 0.3377, 0.5011], ["Ti", "4a", 0, 0.4338, 0.0271], ["O", "4a", 0, 0.046, 0.5845], ["O", "4a", 0, 0.1476, 0.0683], ["O", "4a", 0, 0.2771, 0.707], ["O", "4a", 0, 0.2982, 0.235], ["O", "4a", 0, 0.3711, 0.8945], ["O", "4a", 0, 0.4113, 0.3652], ["O", "4a", 0, 0.4789, 0.7551]], "relaxed_in": "r²SCAN", "starting_structure": "a guess, made by putting other elements into another crystal's structure, and relaxing or resizing it with learned potentials"}, "ground_state": {"method": "r²SCAN", "program": "dft", "energy_above_hull_meV_per_atom": 61, "magnetic_order": "none"}, "notes_on_the_results": {"notes": ["The bands have a gap of 3.73 eV, against a gap of 3.74 eV without spin–orbit coupling.", "The sums count the calculated bands' states within 1.2 eV of the band edges, with BoltzTraP2's limit on the Fermi function's argument (fd._FD_XMAX) set to 60. For the second set, our script finds the mean squared velocity at each energy in bins of 0.005 meV, on up to eight randomly shifted k-meshes.", "BoltzTraP2 interpolated the bands from 404 k-points that symmetry leaves distinct, and misses further points near the edges by about 1 meV. The crystal's lattice planes lie up to 12.5 Å apart, so each k-point near a band edge was put on a line of 16 across the zone, at right angles to those planes. As a check, the sums were repeated with lines of half as many, and with a Fourier series that is smoother from one line to the next, each time with other random shifts. That changes the given tables of Seebeck coefficients and conductivities by 5% or less, with a coefficient's size taken as at least 86 μV/K and at most 500. Any that it changes by over 5%, or doesn't give, is null, as is an axis's coefficient wherever its conductivity is. So is any mass or power factor that rests on one, or itself changes by over 10%, or whose best doping isn't settled.", "The values without an axis are for grains of all orientations side by side. It can conduct under 5% as well along b and along c as it does at best, so the coefficient there is of little use.", "The highest power factor is sought among the dopings of 10¹⁷ to 10²¹ per cm³ that give the coefficient the carriers' own sign, and leave the Fermi level within 0.5 eV of the gap. At 900 K it is still rising at one of those limits.", "The remaining notes are on the crystal's structure and ground state.", "The crystal lies 61 meV per atom above another structure of this formula, one built by analogy with a form of Nd₂Ti₂O₇, in space group P2_1.", "Another structure of this formula, a measured one (COD 4030878) in space group Fd-3m, lies 52 meV per atom below the crystal."]}, "run_times": {"this_property": ["r²SCAN+SOC single point with band energies, 2 runs (22 atoms, 48 k-points): 51 s (bands at 43 k-points) and 1.9 min (bands at 86 k-points) on 16 vCPUs (Intel Xeon).", "r²SCAN+SOC single point with band energies, 2 runs (22 atoms, 48 k-points): 3.6 min (bands at 160 k-points) and 4.6 min (bands at 161 k-points) on 16 vCPUs (Intel Xeon).", "BoltzTraP2, band interpolation and Boltzmann transport, 3 runs (22 atoms, 48 bands): from 50 s (226 irreducible k-points) to 69 s (404 irreducible k-points) on 4 vCPUs (AMD EPYC), summing to 3.1 min.", "Together these used 3.1 vCPU-hours."]}}